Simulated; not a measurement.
{"material": "amorphous SiO₂/largely crystalline HfO₂ with an oxide layer of 75% Tl and 25% Lu", "family": "dipole layers between amorphous silica and largely crystalline hafnia", "design": {"dopant": "Tl", "codopant": "Lu", "share": 25}, "added_cations_1e14_per_cm2": {"Lu": 1.81, "Tl": 5.44}, "method": "Learned potentials made this structure. NEP89 quenched the two films, and PET-MAD relaxed them, and then, with every mass set to 25 u, melted the middle of the stack at 5000 K, held it at 3200 K for 4.5 ps, cooled it to 1400 K in 9 ps and then to 100 K, and relaxed it. r²SCAN at 500 eV (PAW, Γ point, dipole correction) then relaxed it for up to 12 steps, towards 0.12 eV/Å. Atoms tagged 0 stayed where the potentials put them, and those tagged 2 moved as one body. The undoped stacks' and crystalline oxides' values were calculated beforehand in the DFT code, with the same PAW files. A threshold shift is the vacuum step of a blank, which is the same stack with a layer of HfO₂, less this stack's.", "check_against_measurements": "This method missed its check: for six elements, differences between mean shifts were 0.32 V off, where 0.25 was allowed and predicting no change gives 0.44. That supports a large change's direction, and not its size. The other quantities are unchecked. No measured shift was compared for Lu. No measured shift was compared for Tl.", "limits": "There is no silicon channel, gate metal or fixed charge, and the layer was put at the interface by hand. The potentials have no explicit long-range electrostatics. PET-MAD's energies favour large dipoles more than r²SCAN's do, so it probably exaggerates differences between layers. The slab's free faces can set its gap. The melt's height is fixed by an assumed volume for each oxide, which the added thickness mostly repeats.", "note": "This is one small glass. Its step scatters from glass to glass by 0.6 to 1.2 V, depending on the layer, so only the mean of many is a prediction. A state's shares are as the DFT code divides it among the atoms, and another division would give other shares.", "zero_of_the_shifts": "The blank only adds HfO₂ to HfO₂, which should shift nothing, yet its vacuum step lies 0.26 ± 0.05 V from that of the stack with no layer, for an unknown cause. So the zero of these shifts is unsure by about that much, and those from the blank were mostly more negative than the measured ones.", "threshold_shift_of_all_cells_V": {"mean": -0.872, "standard_error": 0.071, "cells": 125, "mean_from_the_stack_with_no_layer": -0.607}, "r2SCAN": {"vacuum_step_hafnia_less_silica_eV": 0.35, "slab_gap_eV": 3.239, "highest_filled_state_shares": {"O": 0.61, "Si": 0.01, "Hf": 0.04, "Tl": 0.32, "Lu": 0.02}, "lowest_empty_state_shares": {"O": 0.55, "Si": 0.22, "Hf": 0.01, "Tl": 0.15, "Lu": 0.08}, "threshold_shift_V": -1.909, "largest_force_left_eV_per_angstrom": 0.1, "dopants": {"Lu": {"effective_coordination_number": 4.06, "oxygen_bond_angstrom": 2.128, "share_of_its_oxygens_on_Si": 0.56, "share_of_its_oxygens_on_Hf": 0.33}, "Tl": {"effective_coordination_number": 3.12, "oxygen_bond_angstrom": 2.57, "share_of_its_oxygens_on_Si": 0.4, "share_of_its_oxygens_on_Hf": 0.67}}, "Si_O_Si_bridges": 44, "oxygens_on_one_Si": 8, "O_O_bonds": 0}, "structure_from_the_learned_potentials": {"cell_angstrom": [10.5, 10.5, 29.0], "elements": "O O Si O O O O Si Si O O Si O O O Si O O Si Si Si O O Si O O O Si O O Si Si O O O O O Si Si O O O Si Si O O Si O O Si O O O O O O O O O Si O Si Si O O O O Si Si O O Si O Hf O Hf O Hf Hf O O Hf Hf O O O O Hf O O O O O O O Hf O Hf O Hf O Hf O O Hf O O Hf O O O Hf O Hf O O O O O Hf O O O Hf O O O O Hf Hf O Hf Hf Hf O O O Hf O O O O O Hf O Tl O O O Tl Lu Tl O Lu Tl Tl O Tl", "tags": "01110100010100111001001000001100110001001010111011101010000110101111011111221112112122221122211211111212211122222222111112111212122112122221122211111111111111", "positions_angstrom": [[2.293, 9.936, 7.134], [7.603, 10.331, 10.053], [8.256, 4.464, 16.404], [2.543, 5.476, 10.919], [10.026, 10.475, 7.34], [9.31, 8.716, 10.9], [7.614, 9.796, 6.031], [3.198, 8.731, 6.54], [0.568, 2.601, 8.607], [6.205, 10.416, 12.85], [9.346, 1.275, 5.243], [4.857, 0.38, 12.14], [1.461, 1.271, 8.615], [9.196, 4.045, 5.374], [6.039, 4.099, 12.09], [7.159, 6.598, 9.351], [1.868, 8.854, 14.137], [6.15, 9.936, 8.186], [1.002, 10.329, 8.034], [7.366, 4.015, 11.203], [3.392, 6.002, 7.416], [3.493, 7.612, 7.693], [1.581, 5.919, 13.688], [0.441, 7.893, 5.74], [5.853, 1.203, 6.225], [0.282, 7.858, 7.381], [1.754, 5.787, 7.483], [6.083, 5.442, 6.682], [8.302, 7.669, 8.719], [5.063, 0.424, 10.509], [0.398, 6.431, 8.192], [9.341, 2.633, 6.163], [7.476, 5.248, 10.161], [3.94, 3.356, 10.58], [2.081, 8.043, 5.468], [0.166, 2.857, 7.065], [4.703, 9.292, 6.058], [2.956, 4.359, 9.771], [6.062, 10.117, 6.57], [10.09, 9.16, 5.158], [4.509, 1.916, 12.649], [6.029, 2.026, 8.685], [2.742, 5.781, 12.571], [9.2, 10.286, 5.934], [0.833, 9.445, 9.369], [1.557, 3.743, 9.232], [2.599, 8.64, 12.732], [9.614, 5.577, 7.596], [9.568, 1.295, 12.073], [4.532, 3.434, 12.096], [9.853, 2.523, 9.655], [6.267, 6.156, 8.125], [8.901, 3.926, 11.846], [4.55, 5.86, 6.215], [3.568, 9.916, 12.413], [10.116, 6.56, 5.228], [7.469, 5.895, 5.908], [5.995, 3.833, 6.686], [8.076, 2.392, 7.143], [6.194, 0.552, 9.394], [8.244, 5.714, 15.421], [9.087, 5.544, 6.019], [9.131, 2.436, 11.089], [3.85, 4.76, 8.386], [1.37, 8.434, 11.656], [3.488, 7.259, 12.611], [6.738, 7.779, 10.456], [0.391, 8.344, 10.421], [6.465, 2.39, 7.168], [7.499, 2.449, 10.693], [0.362, 6.838, 9.753], [7.977, 8.74, 9.909], [6.522, 4.48, 20.103], [8.29, 0.676, 19.696], [4.772, 0.379, 21.832], [8.264, 1.64, 23.411], [6.47, 1.737, 19.918], [1.283, 5.869, 19.653], [3.008, 3.202, 18.603], [6.51, 2.792, 23.84], [4.674, 4.547, 18.175], [6.544, 8.492, 18.627], [10.01, 4.226, 22.309], [10.062, 1.746, 19.854], [4.771, 5.628, 21.826], [10.017, 0.35, 23.785], [1.261, 0.384, 21.827], [4.766, 6.888, 23.408], [3.698, 4.494, 12.997], [10.081, 7.013, 19.88], [10.02, 8.041, 23.838], [8.267, 8.356, 22.025], [4.769, 8.355, 22.019], [6.514, 9.741, 20.2], [4.939, 7.258, 18.169], [4.765, 1.641, 23.411], [8.231, 2.148, 18.217], [4.803, 5.898, 19.71], [3.126, 8.232, 16.398], [6.413, 3.221, 18.47], [4.827, 9.778, 18.171], [1.262, 1.641, 23.41], [6.549, 7.025, 20.074], [1.261, 3.108, 22.018], [1.263, 6.892, 23.405], [3.062, 9.729, 20.148], [1.346, 2.012, 18.09], [10.147, 3.197, 18.361], [6.521, 0.35, 23.783], [4.764, 3.102, 22.016], [3.014, 5.599, 23.77], [10.017, 9.478, 22.311], [8.26, 5.634, 21.828], [3.013, 4.222, 22.306], [8.262, 3.107, 22.02], [1.256, 5.632, 21.825], [3.013, 1.758, 20.004], [3.019, 4.463, 20.191], [10.003, 9.741, 20.12], [10.069, 8.472, 18.358], [3.037, 6.97, 19.871], [3.014, 8.039, 23.836], [4.706, 2.052, 18.104], [4.746, 0.618, 19.698], [9.995, 4.469, 20.06], [6.515, 5.599, 23.784], [10.184, 8.338, 16.317], [6.514, 8.04, 23.842], [3.069, 8.424, 18.398], [6.52, 9.474, 22.314], [8.272, 0.383, 21.829], [1.273, 0.583, 19.686], [8.31, 5.957, 19.724], [6.513, 4.225, 22.31], [8.223, 4.756, 18.075], [10.012, 2.792, 23.838], [3.014, 0.349, 23.778], [8.266, 6.888, 23.412], [3.013, 2.79, 23.836], [1.328, 9.718, 18.221], [9.58, 3.516, 16.365], [1.266, 8.358, 22.014], [10.011, 5.6, 23.78], [3.017, 9.474, 22.311], [1.302, 7.174, 18.014], [5.121, 5.76, 15.823], [6.828, 3.613, 16.377], [8.239, 7.388, 18.239], [8.207, 9.879, 18.147], [0.233, 0.045, 15.134], [8.259, 10.222, 12.467], [3.925, 10.38, 15.646], [8.99, 9.276, 14.019], [1.421, 7.346, 15.629], [7.712, 8.202, 15.608], [9.515, 6.175, 13.286], [1.366, 4.493, 18.164], [7.693, 1.235, 15.92]]}, "structure_after_r2SCAN": {"cell_angstrom": [10.5, 10.5, 29.0], "elements": "O O Si O O O O Si Si O O Si O O O Si O O Si Si Si O O Si O O O Si O O Si Si O O O O O Si Si O O O Si Si O O Si O O Si O O O O O O O O O Si O Si Si O O O O Si Si O O Si O Hf O Hf O Hf Hf O O Hf Hf O O O O Hf O O O O O O O Hf O Hf O Hf O Hf O O Hf O O Hf O O O Hf O Hf O O O O O Hf O O O Hf O O O O Hf Hf O Hf Hf Hf O O O Hf O O O O O Hf O Tl O O O Tl Lu Tl O Lu Tl Tl O Tl", "tags": "01110100010100111001001000001100110001001010111011101010000110101111011111221112112122221122211211111212211122222222111112111212122112122221122211111111111111", "positions_angstrom": [[2.293, 9.936, 7.134], [7.687, 10.286, 10.001], [8.921, 4.149, 16.331], [2.596, 5.408, 10.888], [10.026, 10.475, 7.34], [9.387, 8.679, 10.895], [7.614, 9.796, 6.031], [3.198, 8.731, 6.54], [0.568, 2.601, 8.607], [6.328, 10.254, 12.811], [9.346, 1.275, 5.243], [4.988, 0.282, 12.127], [1.461, 1.271, 8.615], [9.196, 4.045, 5.374], [6.077, 4.057, 11.957], [7.213, 6.558, 9.336], [2.189, 8.652, 14.151], [6.15, 9.936, 8.186], [1.002, 10.329, 8.034], [7.425, 3.939, 11.119], [3.392, 6.002, 7.416], [3.493, 7.612, 7.693], [1.742, 5.818, 13.639], [0.441, 7.893, 5.74], [5.853, 1.203, 6.225], [0.282, 7.858, 7.381], [1.754, 5.787, 7.483], [6.083, 5.442, 6.682], [8.336, 7.649, 8.696], [5.158, 0.371, 10.501], [0.398, 6.431, 8.192], [9.341, 2.633, 6.163], [7.566, 5.167, 10.065], [3.947, 3.247, 10.531], [2.081, 8.043, 5.468], [0.166, 2.857, 7.065], [4.703, 9.292, 6.058], [2.983, 4.293, 9.753], [6.062, 10.117, 6.57], [10.09, 9.16, 5.158], [4.663, 1.828, 12.616], [6.029, 2.026, 8.685], [2.881, 5.684, 12.514], [9.2, 10.286, 5.934], [0.868, 9.427, 9.36], [1.564, 3.735, 9.207], [2.778, 8.528, 12.684], [9.614, 5.577, 7.596], [9.632, 1.18, 12.032], [4.604, 3.327, 12.026], [9.858, 2.482, 9.64], [6.267, 6.156, 8.125], [8.923, 3.82, 11.812], [4.55, 5.86, 6.215], [3.692, 9.827, 12.343], [10.116, 6.56, 5.228], [7.469, 5.895, 5.908], [5.995, 3.833, 6.686], [8.076, 2.392, 7.143], [6.277, 0.55, 9.397], [8.96, 5.427, 15.383], [9.087, 5.544, 6.019], [9.158, 2.33, 11.082], [3.85, 4.76, 8.386], [1.49, 8.402, 11.647], [3.645, 7.146, 12.482], [6.828, 7.711, 10.479], [0.473, 8.327, 10.438], [6.465, 2.39, 7.168], [7.532, 2.35, 10.646], [0.413, 6.828, 9.749], [8.044, 8.698, 9.92], [7.175, 4.101, 20.001], [8.922, 0.301, 19.608], [5.424, -0.013, 21.741], [8.916, 1.249, 23.32], [7.116, 1.372, 19.822], [1.904, 5.48, 19.57], [3.654, 2.811, 18.516], [7.162, 2.4, 23.749], [5.321, 4.165, 18.088], [7.177, 8.099, 18.559], [10.663, 3.835, 22.218], [10.697, 1.368, 19.744], [5.424, 5.237, 21.736], [10.67, -0.042, 23.694], [1.913, -0.008, 21.737], [5.418, 6.496, 23.317], [3.785, 4.378, 12.94], [10.717, 6.638, 19.835], [10.672, 7.65, 23.747], [8.92, 7.965, 21.934], [5.421, 7.964, 21.929], [7.146, 9.372, 20.108], [5.573, 6.862, 18.074], [5.417, 1.249, 23.32], [8.861, 1.75, 18.088], [5.434, 5.507, 19.631], [3.712, 7.83, 16.285], [7.054, 2.849, 18.38], [5.45, 9.384, 18.075], [1.914, 1.25, 23.319], [7.172, 6.645, 20.0], [1.913, 2.716, 21.927], [1.916, 6.5, 23.314], [3.71, 9.344, 20.043], [1.996, 1.622, 18.0], [10.792, 2.82, 18.27], [7.173, -0.041, 23.692], [5.416, 2.711, 21.925], [3.666, 5.207, 23.679], [10.669, 9.087, 22.221], [8.912, 5.242, 21.737], [3.665, 3.83, 22.215], [8.914, 2.715, 21.929], [1.908, 5.24, 21.734], [3.662, 1.379, 19.921], [3.673, 4.083, 20.097], [10.649, 9.371, 20.034], [10.671, 8.109, 18.332], [3.657, 6.586, 19.748], [3.667, 7.647, 23.745], [5.356, 1.66, 18.011], [5.392, 0.234, 19.611], [10.642, 4.086, 19.968], [7.167, 5.207, 23.693], [10.684, 8.094, 16.269], [7.167, 7.649, 23.751], [3.686, 8.038, 18.3], [7.172, 9.082, 22.223], [8.924, -0.008, 21.738], [1.923, 0.208, 19.596], [8.95, 5.575, 19.658], [7.165, 3.834, 22.22], [8.901, 4.379, 18.001], [10.664, 2.401, 23.747], [3.667, -0.042, 23.688], [8.918, 6.497, 23.321], [3.666, 2.399, 23.745], [1.965, 9.336, 18.134], [10.216, 3.155, 16.266], [1.919, 7.967, 21.923], [10.663, 5.208, 23.689], [3.67, 9.083, 22.22], [1.869, 6.794, 17.911], [5.65, 5.511, 15.836], [7.479, 3.322, 16.281], [8.875, 6.995, 18.182], [8.844, 9.489, 18.086], [0.681, -0.225, 15.165], [8.414, 10.069, 12.583], [4.702, 9.948, 15.63], [9.335, 8.928, 13.899], [1.886, 7.051, 15.597], [8.252, 7.926, 15.632], [9.742, 6.124, 13.154], [2.006, 4.105, 18.085], [8.314, 1.05, 15.788]]}, "run_times": ["melt and quench of 2 cells with the learned potential PET-MAD, 64 runs (158 atoms): 1,978 to 5,809 s each on 4 vCPUs (AMD EPYC, Intel Xeon).", "r²SCAN relaxation, 126 runs (158 atoms): 113 to 1,008 s each on 16 vCPUs (AMD EPYC, Intel Xeon).", "HSE06 single point, 3 runs (158 atoms): 393 to 486 s each on 16 vCPUs (AMD EPYC)."]}